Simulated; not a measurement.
{"material": "AlN with In on 16.7% of the cation sites and La on 16.7% of the cation sites, stress-free", "series": ["AlN with 8 X on cation sites and 8 La on cation sites, in a cell of 48 formula units, stress-free: the element X changes", "AlN with 8 In on cation sites and 8 X on cation sites, in a cell of 48 formula units, stress-free: the element X changes", "AlN with n In on cation sites and n La on cation sites, in a cell of 48 formula units, stress-free: the number n changes"], "method": "Plane-wave PAW DFT in our DFT code, with static nuclei, in a neutral periodic cell of 48 formula units, Al32In8La8N48. Structures were searched with the learned potential PET-MAD, which also proposed the steps, and relaxed on r²SCAN+rVV10's forces at the k-point (¼, ¼, ¼). Values in r²SCAN, PBEsol and LDA are each relaxed again in that functional, on its own lattice, and HSE06's are single points on the r²SCAN+rVV10 structures. Energies, gaps and charges are taken on four k-points that include Γ, after a search for lower electronic states, which also tries spin in the main method, and in the others if the gap is narrow. A gap is between the last filled and the first empty level there, a defect's included. The smooth cutoff is centred at 570 eV, or 510 eV in HSE06. The cell's size and c/a are free, and it keeps its hexagonal shape. The cations are in one fixed quasi-random arrangement. Coordinations are Hoppe's effective ones, with their weighted bond lengths. The dopants' and vacancies' sites aren't searched again in the reversed state, so it can differ in energy. Uniform reversal is a climbing elastic band on which the columns of atoms along c are held in step. The atoms are otherwise free. A barrier is its top over the starting state. That top wasn't tested for a second unstable direction, so a lower way may lie beside it. The polarisation is half the charge that a reversal moves along c, by Berry phases. Those phases, and the images' and the reversed state's energies, are at (¼, ¼, ¼). The steepest slope is the field along c at which the band's own path would run downhill throughout. Nothing is relaxed in a field, so it only estimates the intrinsic coercive field. Real films switch by nuclei and moving walls, at lower fields. The free path holds no atoms, and its barrier depends on the cell's size. It was searched with PET-MAD, on which its way between the saddles rests. The other methods have only the saddle that is highest in the main one.", "known_errors": ["The checks against measurements give mean differences, for r²SCAN+rVV10 unless another method is named. Our marks were set beforehand. A value's is in brackets, and changes between compositions or stresses have to be within 50% of their size, with 80% going the right way.", "The polarisation, against the remanent one of AlScN, AlBN, AlYN, AlGdN, GaScN and ZnMgO films: 7% off on 15 values (mark 10%); the changes are 37% off; 6 of 6 go the right way. This met our marks.", "The steepest slope of a uniform reversal's energy against its polarisation, in stress-free cells, against alloy films' coercive fields: 4.0 times as large on 9 values (mark 50%). This missed our marks. In clamped AlScN it's 6 times. Films switch by nuclei and moving walls.", "That slope's relative changes, against those of coercive fields: the changes are 39% off; 12 of 14 go the right way. This met our marks.", "Barriers have no measured values. Other dopants weren't checked, nor the effects of vacancies.", "VASP's r²SCAN+rVV10 differs by 1% on 6 barriers (of 228 meV per formula unit on average).", "In undoped crystals, on 24 barriers (of 409 meV per formula unit on average), the differences from the RPA are 3% for r²SCAN+rVV10, 4% for r²SCAN, 8% for PBEsol, 4% for LDA and 2% for HSE06.", "The free path is searched twice, the second time harder, and the lower sound one is kept. ", "Our DFT code warns that the Berry phases' mesh is coarse, but 2×2×4 k-points changed 7 polarisations by 0.2% at most.", "Another quasi-random arrangement of the dopants changed 12 uniform barriers by 4% on average, and 19 meV per formula unit at most."], "starting_state": {"r²SCAN+rVV10": {"a_A": 3.312, "c_A": 5.303, "c_over_a": 1.601, "mean_u": 0.382, "least_and_most_buckling_of_a_column_A": [0.1, 0.82], "volume_per_cation_site_A3": 25.18, "by_element": {"Al": {"coordination": 3.9, "bond_A": 1.92, "bader_charge_e": 2.48}, "In": {"coordination": 4.0, "bond_A": 2.151, "bader_charge_e": 1.5}, "La": {"coordination": 4.1, "bond_A": 2.356, "bader_charge_e": 1.81}, "N": {"coordination": 3.3, "bond_A": 1.954, "bader_charge_e": -2.21}}}, "gap_eV": {"r²SCAN+rVV10": 2.03, "HSE06": 2.81}}, "uniform_reversal": {"by the layered hexagonal structure": {"motion": "Each buckled layer flattens, and buckles the other way.", "barrier_meV_per_formula_unit": {"r²SCAN+rVV10": 327.8, "r²SCAN": 329.2, "PBEsol": 286.8, "LDA": 294.9, "HSE06": 324.1}, "polarisation_uC_per_cm2": {"r²SCAN+rVV10": 117.4, "r²SCAN": 116.9, "PBEsol": 116.7, "LDA": 118.9}, "steepest_slope_as_a_field_there_and_back_MV_per_cm": {"r²SCAN+rVV10": [33.2, 37.7], "r²SCAN": [32.9, 37.8], "PBEsol": [30.6, 32.7], "LDA": [31.8, 33.5]}, "reversed_state's_energy_meV_per_formula_unit": {"r²SCAN+rVV10": 0.1, "r²SCAN": -0.1, "PBEsol": -0.3, "LDA": 0.2}, "r²SCAN+rVV10": {"anions'_mean_travel_against_the_cations_A": 1.249, "effective_charge_of_an_anion_over_that_travel_e": -2.96, "images": {"charge_switched_uC_per_cm2": [0.0, 4.8, 13.9, 29.3, 53.7, 85.3, 120.3, 155.3, 186.3, 208.7, 222.4, 230.4, 234.9], "energy_meV_per_formula_unit": [0.0, 13.2, 59.8, 135.1, 225.2, 299.7, 327.9, 300.2, 226.7, 136.4, 59.1, 13.1, 0.1], "largest_force_left_eV_per_A": 0.07}}, "top": {"r²SCAN+rVV10": {"a_A": 3.495, "c_A": 4.728, "c_over_a": 1.352, "mean_u": 0.5024, "least_and_most_buckling_of_a_column_A": [-0.05, 0.03], "volume_per_cation_site_A3": 25.01, "by_element": {"Al": {"coordination": 3.9, "bond_A": 1.936, "bader_charge_e": 2.49}, "In": {"coordination": 4.2, "bond_A": 2.178, "bader_charge_e": 1.54}, "La": {"coordination": 4.4, "bond_A": 2.358, "bader_charge_e": 1.8}, "N": {"coordination": 3.3, "bond_A": 1.971, "bader_charge_e": -2.21}}}, "gap_eV": {"r²SCAN+rVV10": 1.71, "HSE06": 2.44}}}}, "lowest_free_path_found": {"search": "PET-MAD relaxed 10 paths, towards 1 reversed state. The one that was kept, by its r²SCAN+rVV10 top, began as the route by the layered hexagonal structure, taken by single columns. It has 14 high summits in PET-MAD, of which r²SCAN+rVV10 refined 1.", "barrier_meV_per_formula_unit": {"r²SCAN+rVV10": 46.4, "r²SCAN": 39.1, "PBEsol": 46.4, "LDA": 51.3, "HSE06": 37.0}, "PET-MAD": {"deepest_well_on_the_way_under_both_polar_states_meV_per_formula_unit": 7}, "r²SCAN+rVV10": {"barrier_eV_per_cell": 2.23, "barrier_over_the_lowest_uniform_one": 0.14, "columns_at_the_top": {"under a fifth of the way": 13, "on their way": 1, "over four fifths of the way": 10}}, "top": {"r²SCAN+rVV10": {"a_A": 3.319, "c_A": 5.429, "c_over_a": 1.636, "mean_u": 0.4827, "least_and_most_buckling_of_a_column_A": [-0.81, 0.88], "volume_per_cation_site_A3": 25.89, "by_element": {"Al": {"coordination": 3.9, "bond_A": 1.911, "bader_charge_e": 2.48}, "In": {"coordination": 4.0, "bond_A": 2.164, "bader_charge_e": 1.51}, "La": {"coordination": 4.0, "bond_A": 2.354, "bader_charge_e": 1.83}, "N": {"coordination": 3.2, "bond_A": 1.945, "bader_charge_e": -2.21}}}, "gap_eV": {"r²SCAN+rVV10": 1.96, "HSE06": 2.73}}}, "changes": {"from": "AlN, stress-free", "the barrier to uniform reversal by the layered hexagonal structure, in meV per formula unit": {"r²SCAN+rVV10": 101.6, "r²SCAN": 94.4, "PBEsol": 92.3, "LDA": 100.8, "HSE06": 100.5, "methods_agree_on_the_sign": "yes"}, "the barrier on the lowest free path found, in meV per formula unit": {"r²SCAN+rVV10": -48.6, "r²SCAN": -52.3, "PBEsol": -46.1, "LDA": -44.7, "HSE06": -55.0, "methods_agree_on_the_sign": "yes"}, "the polarisation that reverses by the layered hexagonal structure, in μC/cm²": {"r²SCAN+rVV10": -17.6, "r²SCAN": -17.8, "PBEsol": -17.1, "LDA": -17.1, "methods_agree_on_the_sign": "yes"}}, "r²SCAN+rVV10_structure_at_the_top_by_the_layered_hexagonal_structure": {"cell_A": [[10.486, 0.0, 0.0], [0.0, 12.108, 0.0], [0.0, 0.0, 9.455]], "fractional_positions": {"Al": "0.9927 0.0255 0.9719; 0.1585 0.2408 0.9825; 0.9905 0.1622 0.2523; 0.9907 0.0105 0.4717; 0.1540 0.2456 0.4612; 0.9924 0.1666 0.6904; 0.1571 0.3936 0.7168; 0.9976 0.6928 0.2173; 0.1518 0.9408 0.2445; 0.9900 0.4930 0.5076; 0.9817 0.6963 0.7186; 0.1538 0.9370 0.6928; 0.3286 0.1693 0.2336; 0.5113 0.3986 0.2246; 0.5115 0.2433 0.4673; 0.3446 0.4856 0.9570; 0.5102 0.7444 0.9244; 0.5011 0.9276 0.2330; 0.5164 0.7536 0.5067; 0.5086 0.9183 0.7073; 0.8352 0.2409 0.9567; 0.6731 0.1553 0.2560; 0.6694 0.9939 0.4744; 0.8302 0.2459 0.4815; 0.6744 0.1548 0.6876; 0.8324 0.3996 0.7096; 0.6682 0.4999 0.9288; 0.8391 0.9252 0.2545; 0.6803 0.4984 0.5046; 0.8295 0.7503 0.4900; 0.6788 0.6719 0.7120; 0.8336 0.9289 0.6934", "In": "0.1671 0.4102 0.2196; 0.3346 0.0012 0.9733; 0.3422 0.0073 0.4712; 0.3271 0.1656 0.7174; 0.5096 0.4072 0.7149; 0.3342 0.6604 0.7189; 0.6713 0.9919 0.9723; 0.8270 0.7674 0.9584", "La": "0.9977 0.4920 0.9545; 0.1706 0.7763 0.9602; 0.1561 0.7460 0.4681; 0.5152 0.2461 0.9722; 0.3319 0.6677 0.2103; 0.3364 0.4789 0.4720; 0.8442 0.4128 0.2231; 0.6644 0.6684 0.2196", "N": "0.9913 0.0102 0.2469; 0.1537 0.2307 0.2399; 0.9925 0.1685 0.4747; 0.1335 0.3998 0.4717; 0.9906 0.0100 0.6992; 0.1488 0.2410 0.7079; 0.9951 0.1800 0.9707; 0.1921 0.3940 0.9674; 0.0319 0.5473 0.2498; 0.1341 0.7880 0.2199; 0.9662 0.6486 0.5280; 0.1516 0.9432 0.4707; 0.9987 0.4641 0.7154; 0.1409 0.7809 0.7128; 0.9879 0.6744 0.9183; 0.1448 0.9575 0.9695; 0.3363 0.0052 0.2322; 0.5102 0.2396 0.2447; 0.3330 0.1911 0.4552; 0.5394 0.3996 0.4824; 0.3321 0.9860 0.7139; 0.5162 0.2286 0.6979; 0.3124 0.1706 0.9982; 0.5113 0.4367 0.9527; 0.3574 0.4706 0.1996; 0.4934 0.7807 0.2193; 0.3683 0.6730 0.4803; 0.5172 0.9108 0.4932; 0.3129 0.4769 0.7315; 0.5217 0.7571 0.7166; 0.3636 0.6504 0.9433; 0.5009 0.9007 0.9494; 0.6650 0.9964 0.2461; 0.8302 0.2259 0.2459; 0.6698 0.1558 0.4714; 0.8315 0.4108 0.4913; 0.6718 0.9997 0.7021; 0.8285 0.2392 0.6936; 0.6979 0.1565 0.9738; 0.7998 0.3922 0.9423; 0.6522 0.4814 0.2191; 0.8527 0.7698 0.2496; 0.6712 0.6655 0.4926; 0.8344 0.9200 0.4717; 0.6900 0.5095 0.7135; 0.8224 0.7733 0.7052; 0.6649 0.6612 0.9416; 0.8553 0.9328 0.9795"}}, "run_times": ["one route's r²SCAN+rVV10 relaxations and elastic bands in our DFT code, with starts and steps from PET-MAD (96 atoms): 1,107 s on 8 vCPUs (AMD EPYC 9755).", "a search for paths with PET-MAD, and its r²SCAN+rVV10 saddles in our DFT code, 2 runs (96 atoms): 2,008 to 5,025 s each on 16 vCPUs (Intel Xeon 6975P-C).", "r²SCAN+rVV10 single points in our DFT code, with a search for lower electronic states and Bader charges (96 atoms): 498 s on 8 vCPUs (AMD EPYC 9755).", "the phases, bands and saddle relaxed again in r²SCAN, in our DFT code, with steps from PET-MAD (96 atoms): 966 s on 8 vCPUs (AMD EPYC 9755).", "r²SCAN single points in our DFT code, with a search for lower electronic states (96 atoms): 174 s on 8 vCPUs (AMD EPYC 9755).", "the phases, bands and saddle relaxed again in PBEsol, in our DFT code, with steps from PET-MAD (96 atoms): 590 s on 8 vCPUs (AMD EPYC 9755).", "PBEsol single points in our DFT code, with a search for lower electronic states (96 atoms): 67 s on 8 vCPUs (AMD EPYC 9755).", "the phases, bands and saddle relaxed again in LDA, in our DFT code, with steps from PET-MAD (96 atoms): 799 s on 8 vCPUs (AMD EPYC 9755).", "LDA single points in our DFT code, with a search for lower electronic states (96 atoms): 94 s on 8 vCPUs (AMD EPYC 9755).", "HSE06 single points in our DFT code, with a search for lower electronic states (96 atoms): 34 s on one H100.", "r²SCAN+rVV10 single points in our DFT code, with a search for lower electronic states and Berry phases (96 atoms): 301 s on 8 vCPUs (AMD EPYC 9755).", "r²SCAN single points in our DFT code, with a search for lower electronic states and Berry phases (96 atoms): 228 s on 8 vCPUs (AMD EPYC 9755).", "PBEsol single points in our DFT code, with a search for lower electronic states and Berry phases (96 atoms): 142 s on 8 vCPUs (AMD EPYC 9755).", "LDA single points in our DFT code, with a search for lower electronic states and Berry phases (96 atoms): 126 s on 8 vCPUs (AMD EPYC 9755)."]}